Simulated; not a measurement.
{"material": "amorphous In₅₉Ga₂₄Al₁₇ oxide", "family": "amorphous oxide semiconductors", "design": {"base": "In", "second": "Ga", "second_percent": 24, "third": "Al", "third_percent": 17, "fourth": null, "fourth_percent": 0}, "nominal_atomic_percent": {"Al": 6.8, "Ga": 9.6, "In": 23.6, "O": 60.0}, "method": "The learned potential PET-MAD-S 1.6 cooled 6 melts of about 100 atoms (starting temperature 3400 to 3500 K) at 75 to 230 K/ps, with its pressure corrected to DFT's, to 45% of their starting temperature, and then to 300 K in a few ps. r²SCAN+rVV10 then relaxed each glass's atoms and volume at 0 K. Springs kept the hot anions from pairing. So fast a quench leaves more disorder than a real glass has, and the composition may really crystallise or unmix. VASP then calculated the cells in r²SCAN+rVV10 at one k-point, without spin. A cell counts as relaxed if no force is over 0.15 eV/Å. A learned potential proposes how the ions follow a strain or a field, and directions in which it slides are pinned. That can leave one cell's modulus a fifth too high. The moduli are Voigt's averages, an upper bound. Neighbours are counted within 1.32 times the cation's usual distance to its three nearest anions, and their means are over the cations. The mean bond length averages each kind of bond's median. The formation energy is from the elements' crystals and molecules, whose runs had their own cutoff and k-meshes, with no correction. The electrons' responses are plain r²SCAN's. ε∞ is from our DFT code, by perturbation theory on a 3×3×3 mesh, with the cells as VASP had relaxed them. The ions' part of κ is VASP's, with Born charges from a finite field at one k-point. The spectrum is VASP's, of independent electrons on a 3×3×3 mesh, with the empty bands raised by HSE06's shift. Tauc's line is fitted where α is 30,000 to 200,000 per cm, and no gap is given where it ends well below the cells' lowest transitions. The index is at 633 nm, from our DFT code's ε∞, with that spectrum's dispersion.", "check_against_measurements": {"summary": "Against measurements on dense films and bulk glasses of oxides and oxynitrides, this method's mean error, and its root-mean-square error in a change, were: density 1% low and 5% (45 cases); Young's modulus 18% low and 21% (29 cases); index 1% high and 3% (34 cases); dielectric constant κ 3% low and 37% (76 cases); Tauc gap 13% low and 23% (31 cases, and 1 with no value). Over amorphous materials of all sorts, they were 1% high and 2% for 50 bond lengths, and 1% high and 13% for 53 coordination numbers. No formation energy or thermal conductivity was compared. Those cases had ε∞ from VASP's finite field at one k-point, so the index and κ with our DFT code's ε∞ haven't been compared with measurements.", "properties": {"density": {"bar": "met", "least_change_taken_as_resolved": "12%"}, "Young's modulus": {"bar": "missed, with an error in a change of 21% (23% among films), against a bar of 11% and 64% for predicting no change", "least_change_taken_as_resolved": "26%"}, "refractive index": {"bar": "missed, with an error in a change of 4.1% among films, against a bar of 3.5% and 19% for predicting no change", "least_change_taken_as_resolved": "7%"}, "dielectric constant κ": {"bar": "missed, with an error in a change of 37% (45% among films), against a bar of 15% and 90% for predicting no change", "least_change_taken_as_resolved": "57%"}, "mean bond length": {"bar": "missed, with an error in a change of 2.7% among films, against a bar of 2% and 22% for predicting no change", "least_change_taken_as_resolved": "4%"}, "mean coordination number": {"bar": "missed, with an error in a change of 13% (15% among films), against a bar of 10% and 69% for predicting no change", "least_change_taken_as_resolved": "17%"}}}, "density_g_per_cm3": {"mean": 5.939, "standard_error": 0.068, "cells": 6}, "youngs_modulus_gpa": {"mean": 114.368, "standard_error": 4.183, "cells": 6}, "refractive_index": {"mean": 2.035, "standard_error": 0.008, "cells": 4}, "static_dielectric_constant": {"mean": 14.001, "standard_error": 0.673, "cells": 4}, "mean_coordination": {"mean": 5.15, "standard_error": 0.062, "cells": 6}, "mean_bond_length_angstrom": {"mean": 2.044, "standard_error": 0.007, "cells": 6}, "formation_energy_ev_per_atom": {"mean": -2.074, "standard_error": 0.004, "cells": 6}, "reuss_lower_bound_on_youngs_modulus_gpa": 106.038, "neighbours": {"Al": {"O": {"number": 4.61, "median_distance_angstrom": 1.805}}, "Ga": {"O": {"number": 4.491, "median_distance_angstrom": 1.893}}, "In": {"O": {"number": 5.57, "median_distance_angstrom": 2.149}}, "O": {"Al": {"number": 0.525, "median_distance_angstrom": 1.805}, "Ga": {"number": 0.711, "median_distance_angstrom": 1.893}, "In": {"number": 2.197, "median_distance_angstrom": 2.149}}}, "notes_on_the_results": {"remarks": ["1 of the 6 melts showed Bragg peaks at first, and ended amorphous only when cooled again, faster.", "HSE06's highest filled and lowest empty levels at Γ, which may be a defect's, lie 2.59, 2.50, 2.85, 2.56 eV apart in the cells. It puts the six levels on each side of the gap 1.11 eV further apart, on average, than r²SCAN does.", "No Tauc gap is given, since the fitted line ends below the cells' lowest transitions.", "The cells' own indices are 2.037, 2.041, 2.048, 2.013, and those cells' mean density is 5.972 g/cm³."]}, "run_times": ["r²SCAN response to a field in our DFT code, 4 runs (100 atoms): 25 to 35 s each on one H100."]}